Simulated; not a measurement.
{"series": "Ru(CH3NC(CH3)NCH2)* → Ru* + CH3NC(CH3)NCH2*, on the clean faces of conductors", "what_changes": "the face", "about": "These values are gathered from the members' own records, and the series may have further members that aren't given here. A pair of members is compared in the methods that have both. The methods disagree on it if two put it in opposite orders, each by more than any stated margin, and it's otherwise too close to tell if one is within that margin. Signs are counted likewise. A percentage is null where the mean size is within the margin. Agreement between methods doesn't show that they're right.", "quantities": [{"quantity": "the reaction's energy, in eV", "methods_and_checks": ["Plane-wave PAW DFT. rev-vdW-DF2 made the structures and vibrations, from starts that learned potentials proposed, and r²SCAN+rVV10, optB88-vdW and RPBE are single points on those structures. optB88-vdW is close kin to rev-vdW-DF2, so their agreement shows little, and RPBE has no dispersion, so it binds large fragments too weakly. A star marks what is adsorbed. Each fragment is alone in its cell on a clean face, where a film that grows is crowded and rough. Energies are electronic, with no zero-point energy unless they say so. Against 9 binding energies of H, O and small molecules on Ru, Rh and Ir, derived from measurements, the mean absolute error was 0.33 eV (29% of the mean size) in rev-vdW-DF2, 0.49 (43%) in r²SCAN+rVV10, 0.33 (29%) in optB88-vdW and 0.29 (25%) in RPBE. In rev-vdW-DF2, all of them were too strong. RPBE's error is mostly that of NH₃ and two alkanes, which it binds too weakly or not at all. In rev-vdW-DF2, 7 differences between them of over 0.2 eV (0.61 on average) were 25% off, and 100% had the right sign. So rev-vdW-DF2 missed our pass mark (0.2 eV and 25%, with differences under 50% off and 85% right in sign). Trends between faces are barely tested. No measured case had a halogen, a precursor or a large ligand, or was on Mo or a compound. In all 26 whole reactions that were checked against tabulated enthalpies (of metal halides, carbonyls and RuO₄), all four methods put the way from the gaseous precursor to the film too far uphill, by a mean 1.6 to 1.9 eV a molecule (47% to 57% of the mean size). Their spread doesn't show this error, and how it's shared among the steps is unknown."], "members": [{"member": "CsCl-type RuSi(110)", "rev-vdW-DF2": 0.64, "r²SCAN+rVV10": 0.65, "optB88-vdW": 0.51, "RPBE": 0.44}, {"member": "Ru(0001)", "rev-vdW-DF2": -0.22, "r²SCAN+rVV10": -0.18, "optB88-vdW": -0.25, "RPBE": -0.01}, {"member": "Ru(10-11)", "rev-vdW-DF2": -0.34, "r²SCAN+rVV10": -0.35, "optB88-vdW": -0.29, "RPBE": -0.2}, {"member": "Ru(10-15)", "rev-vdW-DF2": -0.03, "r²SCAN+rVV10": -0.05, "optB88-vdW": -0.03, "RPBE": 0.15}, {"member": "RuAl(100)", "rev-vdW-DF2": 0.08, "r²SCAN+rVV10": 0.3, "optB88-vdW": 0.0, "RPBE": -0.06}, {"member": "RuAl(110)", "rev-vdW-DF2": 0.12, "r²SCAN+rVV10": 0.13, "optB88-vdW": 0.1, "RPBE": 0.26}], "agreement": {"margin": 0.05, "all methods but RPBE": {"on_each_member's_sign": {"agree": 4, "disagree": 0, "too_close_to_tell": 2}, "on_each_pair's_order": {"agree": 12, "disagree": 1, "too_close_to_tell": 2}}, "all methods": {"on_each_member's_sign": {"agree": 3, "disagree": 1, "too_close_to_tell": 2}, "on_each_pair's_order": {"agree": 11, "disagree": 2, "too_close_to_tell": 2}}, "r²SCAN+rVV10 against rev-vdW-DF2": {"on_each_member's_sign": {"agree": 5, "disagree": 0, "too_close_to_tell": 1}, "on_each_pair's_order": {"agree": 14, "disagree": 0, "too_close_to_tell": 1}, "mean_difference": 0.0417, "mean_absolute_difference_as_percent_of_the_mean_size": 21.7, "mean_absolute_difference_in_changes_between_members_as_percent_of_their_mean_size": 22.4}, "optB88-vdW against rev-vdW-DF2": {"on_each_member's_sign": {"agree": 4, "disagree": 0, "too_close_to_tell": 2}, "on_each_pair's_order": {"agree": 12, "disagree": 0, "too_close_to_tell": 3}, "mean_difference": -0.035, "mean_absolute_difference_as_percent_of_the_mean_size": 21.7, "mean_absolute_difference_in_changes_between_members_as_percent_of_their_mean_size": 19.1}, "RPBE against rev-vdW-DF2": {"on_each_member's_sign": {"agree": 3, "disagree": 1, "too_close_to_tell": 2}, "on_each_pair's_order": {"agree": 12, "disagree": 1, "too_close_to_tell": 2}, "mean_difference": 0.055, "mean_absolute_difference_as_percent_of_the_mean_size": 70.6, "mean_absolute_difference_in_changes_between_members_as_percent_of_their_mean_size": 49.9}}}, {"quantity": "the barrier, as the rise from the reactants to the highest of them, the top and the products, in eV", "methods_and_checks": ["Plane-wave PAW DFT. rev-vdW-DF2 made the structures and vibrations, from starts that learned potentials proposed, and r²SCAN+rVV10, optB88-vdW and RPBE are single points on those structures. optB88-vdW is close kin to rev-vdW-DF2, so their agreement shows little, and RPBE has no dispersion, so it binds large fragments too weakly. A star marks what is adsorbed. Each fragment is alone in its cell on a clean face, where a film that grows is crowded and rough. Energies are electronic, with no zero-point energy unless they say so. Against 15 barriers of small molecules on Ru, Rh, Ir and NiAl, derived from measurements (three are those of functionals that match molecular beams, one of them RPBE), the mean absolute error was 0.41 eV (46% of the mean size) in rev-vdW-DF2, 0.50 (55%) in r²SCAN+rVV10, 0.35 (39%) in optB88-vdW and 0.16 (18%) in RPBE. On average rev-vdW-DF2 put the 7 from the gas 0.56 eV (77%) too low, the 5 splittings on the surface 0.29 eV (31%) too low and the 3 recombinations 0.28 eV (22%) too high. In rev-vdW-DF2, 29 differences between them of over 0.2 eV (0.87 on average) were 58% off, and 86% had the right sign. So rev-vdW-DF2 missed our pass mark (0.2 eV and 25%, with differences under 50% off and 85% right in sign). RPBE met it. Trends between faces are barely tested. No measured case had a halogen, a precursor or a large ligand, or was on Mo or a silicide. In all 26 whole reactions that were checked against tabulated enthalpies (of metal halides, carbonyls and RuO₄), all four methods put the way from the gaseous precursor to the film too far uphill, by a mean 1.6 to 1.9 eV a molecule (47% to 57% of the mean size). Their spread doesn't show this error, and how it's shared among the steps is unknown."], "members": [{"member": "CsCl-type RuSi(110)", "note": "The saddle's mode hardly changes the reacting Ru–C distance, so it's mainly another motion, such as a turn, a slide or an approach to the slab.", "rev-vdW-DF2": 1.43, "r²SCAN+rVV10": 1.45, "optB88-vdW": 1.39, "RPBE": 1.32}, {"member": "Ru(0001)", "rev-vdW-DF2": 0.49, "r²SCAN+rVV10": 0.53, "optB88-vdW": 0.45, "RPBE": 0.81}, {"member": "Ru(10-11)", "rev-vdW-DF2": 0.45, "r²SCAN+rVV10": 0.47, "optB88-vdW": 0.47, "RPBE": 0.81}, {"member": "Ru(10-15)", "rev-vdW-DF2": 0.68, "r²SCAN+rVV10": 0.64, "optB88-vdW": 0.71, "RPBE": 1.08}, {"member": "RuAl(100)", "rev-vdW-DF2": 1.37, "r²SCAN+rVV10": 1.6, "optB88-vdW": 1.34, "RPBE": 1.35}, {"member": "RuAl(110)", "note": "On a rigid slab the saddle has no imaginary mode, so its lowest one is left out of the rates.", "rev-vdW-DF2": 0.8, "r²SCAN+rVV10": 0.83, "optB88-vdW": 0.75, "RPBE": 1.08}], "agreement": {"margin": 0.05, "all methods but RPBE": {"on_each_member's_sign": {"agree": 6, "disagree": 0}, "on_each_pair's_order": {"agree": 12, "disagree": 1, "too_close_to_tell": 2}}, "all methods": {"on_each_member's_sign": {"agree": 6, "disagree": 0}, "on_each_pair's_order": {"agree": 12, "disagree": 1, "too_close_to_tell": 2}}, "r²SCAN+rVV10 against rev-vdW-DF2": {"on_each_member's_sign": {"agree": 6, "disagree": 0}, "on_each_pair's_order": {"agree": 13, "disagree": 1, "too_close_to_tell": 1}, "mean_difference": 0.05, "mean_absolute_difference_as_percent_of_the_mean_size": 7.3, "mean_absolute_difference_in_changes_between_members_as_percent_of_their_mean_size": 18.5}, "optB88-vdW against rev-vdW-DF2": {"on_each_member's_sign": {"agree": 6, "disagree": 0}, "on_each_pair's_order": {"agree": 12, "disagree": 0, "too_close_to_tell": 3}, "mean_difference": -0.0183, "mean_absolute_difference_as_percent_of_the_mean_size": 4.0, "mean_absolute_difference_in_changes_between_members_as_percent_of_their_mean_size": 7.7}, "RPBE against rev-vdW-DF2": {"on_each_member's_sign": {"agree": 6, "disagree": 0}, "on_each_pair's_order": {"agree": 12, "disagree": 0, "too_close_to_tell": 3}, "mean_difference": 0.205, "mean_absolute_difference_as_percent_of_the_mean_size": 28.5, "mean_absolute_difference_in_changes_between_members_as_percent_of_their_mean_size": 48.7}}}]}